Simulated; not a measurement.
{"property": "capture of carriers at a defect's level", "host": "α-quartz SiO₂", "formula": "SiO2", "space_group": "P3_221", "defect": "C on a site of Si next to Sn on a site of Si", "symbol": "C_Si–Sn_Si", "level": "(0/-1)", "series": ["Capture at the levels of C_Si–Sn_Si in α-quartz SiO₂", "Capture at the (0/-1) level of C_Si in α-quartz SiO₂, alone and with a neighbouring defect", "Capture at the (0/-1) level of Sn_Si in α-quartz SiO₂, alone and with a neighbouring defect"], "method": "Every value is calculated by DFT, and not measured, in our plane-wave PAW DFT code. Each is under its method's name: the screened hybrid HSE06; DD-r²SCAN, which is r²SCAN with a share of 1/ε∞ = 0.417 of unscreened exact exchange; the middle-range hybrid HISS; or plain r²SCAN, whose gap is too narrow. The cell has 144 sites, on r²SCAN's lattice, with one mean-value k-point and smooth cutoffs centred on 510 eV (HSE06 and HISS) and 540 eV (DD-r²SCAN and r²SCAN). Each charge's start came from a search of many sites, shapes and spins in r²SCAN and HSE06, on an earlier build. HSE06 relaxed those starts. To find two states that a downhill path joins, one charge's structure is then given the other charge and relaxed. Each method relaxed both states at those spins, and followed each along the line through the minima, with closed shells kept unpolarised. Lower electronic states were searched for at both minima's structures, and not at the other points. The points take a looser SCF tolerance than the default, which moved a test's energy by under 0.2 meV. Where the carrier leaves its orbital on the defect, the difference of the two curves is extended as a straight line. Levels have Kumagai and Oba's correction (Phys. Rev. B 89, 195205), and count from that method's own band edges. The ions beyond the cell are added, as a second vibration that a point charge displaces, to the relaxation energies, Huang–Rhys factors, light, barriers and cross-sections. Cross-sections follow Alkauskas, Yan and Van de Walle (Phys. Rev. B 90, 075202), on each method's anharmonic curves. All take HSE06's electron–phonon coupling with the bands within 26 meV of the edge, uncorrected for the cell's charge, and a point charge's Sommerfeld factor at HSE06's harmonic mean mass. That analysis is by our own code. There is no spin–orbit coupling, dispersion term, vibrational entropy or narrowing of the gap by vibrations.", "lab_check": {"result": "This kind missed most of the marks that were set before it was compared with measurements. Only its levels passed. The figures are HSE06's, mostly for Si, Ge and GaN, and no gate oxide or silicon nitride was checked.", "levels": "Passed in HSE06 and DD-r²SCAN, and missed in the other two. 55 of 57 were found, and missed by 0.13 eV on average (10% of the gap), and by up to 0.67. DD-r²SCAN's missed by 0.13, HISS's by 0.18 and r²SCAN's by 0.28. Differences within a host missed by 0.14 eV, which is 90% of their mean size, though those over 0.2 eV had the right sign in 93% of pairs. The only three in oxides (Ga₂O₃ and ZnO) were all about 0.4 eV too shallow (34 to 71% of their depth). HSE06's gaps of GaN and AlN are 8% too narrow, and the other hybrids' 5 to 16% too wide. Oxides' gaps may be further off.", "relaxation_energies": "Missed. 20 were too large by 0.17 eV on average (53% of the measured mean), as an offset and not a factor, and the other hybrids' were larger still. In GaN about 0.07 eV of that comes from how the measured ones are defined. Changes within a host were good to 28%, and those over 0.1 eV had the right sign in 96% of pairs. Ten phonon energies were 37% too low, largely as they leave out the ions beyond the cell.", "light": "Missed. All 16 energies were too low, by 0.45 eV on average (17%; DD-r²SCAN's missed by 12% and HISS's by 11%) and by up to 1.3 in ZnO, though changes over 0.2 eV within a host all had the right sign. Ten widths in GaN were within 11% on average, but their order was unreliable.", "cross_sections": "Missed badly. 30 of 44 got a value. The 16 that release under three times their relaxation energy were off by a median factor of 10, and by up to 10⁵. The other 14 were off by a median factor of about 6,000, and by up to 10¹⁰ or more, nearly all too low, as were all 7 at attractive centres.", "barriers": "Missed. The cross-sections' own had a value for only 11, which missed by 0.02 eV on average, or as much as their size. Of the 16 classical barriers on the curves, 8 were under 0.1 eV, and the rest were 0.12 to 2.3 eV. So a high barrier or a small cross-section here doesn't show that the real capture is slow."}, "known_error": "A random sample, of 69 levels of 25 defects, was repeated in HSE06 in a cell about twice as large, at one k-point. In gaps over 2 eV the levels moved by 0.3% of the gap on average, the relaxation energies by 1.5% of their mean and the barriers by 5% of theirs. In narrower gaps those were 1.3%, 7% and 27%, the last mostly in a few cases. Cross-sections typically moved under twofold, but at worst by over 10⁵ (in Ge). By the later, fuller set of those repeats, about one in nine distances between the minima, and one in seven Huang–Rhys factors, moved by 10% or more. Searching 26 crossings in all coordinates changed their barriers by about 20% of their mean, and lowered 5 by over 0.1 eV. In a small cell, VASP's HSE06 repeated 172 sums of the two relaxation energies to 0.3% of their mean in the wider gaps, and to 0.5% in the narrower. In one more it ended in another electronic state, and was 55% higher. A barrier that rests on an extended curve is rough. Searching 61 defects again, with three times the random moves, found a lower state at 7 of their 183 stable charges (4%).", "definitions": "Q is the mass-weighted distance along the straight line from the higher charge's minimum (x = 0) to the lower's (x = 1). A charge's relaxation energy is its energy at the other's structure above its own minimum. Its phonon energy is from the cell's curvature along Q about that minimum, and its Huang–Rhys factor counts the phonons in its relaxation. A barrier on the curves is the least classical energy at which the two states meet, with the carrier at its band's edge. Tunnelling or a crossing off the line can make a real activation energy far lower, and a repulsive centre's field adds to it. Marcus's is (released − λ)²/4λ, for the mean relaxation energy λ, where the two are within twofold. A capture is inverted if it releases more than the final charge's relaxation energy. Light's energies are vertical ones, between the level and that band's edge. They're given where they lie in the gap and both charges keep the carrier on the defect, and don't show that it glows. A width is at half height, for a Gaussian. It takes one vibration along the line for all those in the cell, and so is narrower than they would give wherever soft and stiff ones both take part. A cross-section is for direct capture by many phonons alone, into one final structure, and is the coefficient over √(3kT/m), with the density-of-states mass. It leaves out capture through excited or hydrogen-like states, other vibrations, Auger capture and light, so a real one can be far larger. The carrier is taken to be in its band, though many oxides trap holes by themselves. A host's atom between the sites, with an empty site beside it, has sometimes just swung aside by about 1 Å, with its bonds whole. A small v is a vacancy.", "notes_with_values_in_HSE06_unless_they_name_another_method": ["Some of these results are doubtful; see the notes after them."], "band_gap_eV": {"HSE06": 7.82, "DD-r²SCAN": 10.58, "HISS": 8.97, "r²SCAN": 6.61}, "level_above_valence_band_eV": {"HSE06": 5.84, "DD-r²SCAN": 7.65, "HISS": 6.73, "r²SCAN": 4.82}, "distance_between_the_minima_u½Å": {"HSE06": 5.86, "DD-r²SCAN": 6.32, "HISS": 6.23, "r²SCAN": 5.89}, "longest_move_of_an_atom_Å": {"HSE06": 0.65, "DD-r²SCAN": 0.69, "HISS": 0.68, "r²SCAN": 0.65}, "part_of_each_relaxation_energy_from_ions_beyond_the_cell_eV": 0.33, "states": [{"charge": 0, "net_spin_μB": 0, "structure_in_HSE06": "One C lies on a 4-fold site of Si, with 4 O at 1.38 to 1.39 Å. One Sn lies on a 4-fold site of Si, with 4 O at 1.91 to 1.93 Å. Those two atoms are 2.98 Å apart.", "relaxation_energy_eV": {"HSE06": 1.93, "DD-r²SCAN": 2.16, "HISS": 2.13, "r²SCAN": 1.83}, "phonon_energy_meV": {"HSE06": 20, "DD-r²SCAN": 21, "HISS": 21, "r²SCAN": 19}, "Huang_Rhys_factor": {"HSE06": 82.0, "DD-r²SCAN": 92.0, "HISS": 90.0, "r²SCAN": 80.0}}, {"charge": -1, "net_spin_μB": 1, "structure_in_HSE06": "One O lies between the sites, with 1 C at 1.32 Å, 1 Sn at 2.12 Å and 3 O at 2.20 to 2.29 Å. One C lies 0.35 Å from a 4-fold site of Si, with 4 O at 1.32 to 1.42 Å. One Sn lies 0.47 Å from a 4-fold site of Si, with 4 O at 1.99 to 2.12 Å. A 2-fold site of O is empty, 1.04 Å from the O, 1.88 Å from the C and 1.18 Å from the Sn.", "relaxation_energy_eV": {"HSE06": 1.72, "DD-r²SCAN": 2.02, "HISS": 1.94, "r²SCAN": 1.66}, "phonon_energy_meV": {"HSE06": 26, "DD-r²SCAN": 27, "HISS": 27, "r²SCAN": 25}, "Huang_Rhys_factor": {"HSE06": 57.0, "DD-r²SCAN": 66.0, "HISS": 63.0, "r²SCAN": 56.0}}], "electron_capture": {"reaction": "C_Si–Sn_Si(0) + e⁻ → C_Si–Sn_Si(-1)", "centre": "neutral", "energy_released_eV": {"HSE06": 1.99, "DD-r²SCAN": 2.93, "HISS": 2.24, "r²SCAN": 1.79}, "barrier_on_the_curves_eV": {"HSE06": 0.03, "DD-r²SCAN": "not found, as the level stops moving", "HISS": 0.04, "r²SCAN": 0.01}, "Marcus's_barrier_eV": {"HSE06": 0.0, "DD-r²SCAN": 0.08, "HISS": 0.01, "r²SCAN": 0.0}, "emitted_light_eV": {"HSE06": 0.27, "DD-r²SCAN": 0.91, "HISS": 0.3, "r²SCAN": 0.13}, "its_width_at_0_K_eV": {"DD-r²SCAN": 0.51}, "absorbed_light_that_frees_the_carrier_eV": {"HSE06": 3.91, "DD-r²SCAN": 5.09, "HISS": 4.37, "r²SCAN": 3.62}, "doubts_on_the_cross_section": "A value over 8.7e-14 cm² passes what s-wave scattering allows at 300 K, so it only shows that the capture is very fast.", "direct_multiphonon_cross_section_at_300_K_cm²": {"HSE06": 1.2e-13, "HISS": 1.1e-13, "r²SCAN": 2e-13}, "its_range_among_the_hybrids_in_decades": 0.0, "in_HSE06": {"coupling_eV_per_u½Å": 0.065, "coupling_taken_at": "C_Si–Sn_Si(-1)", "Sommerfeld_factor_at_300_K": 1.0, "coefficient_at_300_K_cm³_per_s": 2e-06, "cross_section_cm²": {"150 K": 1.6e-13, "450 K": 9.8e-14}, "its_activation_energy_near_300_K_eV": -0.01}}, "hole_capture": {"reaction": "C_Si–Sn_Si(-1) + h⁺ → C_Si–Sn_Si(0)", "centre": "attractive", "energy_released_eV": {"HSE06": 5.84, "DD-r²SCAN": 7.65, "HISS": 6.73, "r²SCAN": 4.82}, "barrier_on_the_curves_eV": {"HSE06": "over 2.5", "DD-r²SCAN": "over 2.5", "HISS": "over 2.5"}, "Marcus's_barrier_eV": {"HSE06": 2.21, "DD-r²SCAN": "over 2.5", "HISS": "over 2.5", "r²SCAN": 1.35}, "emitted_light_eV": {"HSE06": 3.91, "DD-r²SCAN": 5.49, "HISS": 4.6, "r²SCAN": 2.98}, "its_width_at_0_K_eV": {"HSE06": 0.62, "DD-r²SCAN": 0.64, "HISS": 0.64, "r²SCAN": 0.61}, "absorbed_light_that_frees_the_carrier_eV": {"HSE06": 7.55, "DD-r²SCAN": 9.67, "HISS": 8.67, "r²SCAN": 6.48}, "doubts_on_the_cross_section": "In HSE06 the capture releases over three times its relaxation energy, where one vibration gives far too little, and other routes usually take over. An attractive centre often captures much faster through its hydrogen-like states.", "direct_multiphonon_cross_section_at_300_K_cm²": {"HSE06": "under 1e-24", "DD-r²SCAN": "under 1e-24", "HISS": "under 1e-24", "r²SCAN": "under 1e-24"}, "in_HSE06": {"coupling_eV_per_u½Å": 0.016, "coupling_taken_at": "C_Si–Sn_Si(0)", "Sommerfeld_factor_at_300_K": 63.0}}, "agreement_between_methods": {"the_level_lies": {"in the gap's upper half": "HSE06, DD-r²SCAN, HISS and r²SCAN"}, "the_lower_barrier_on_the_curves_is": {"the electron's": "HSE06, HISS and r²SCAN"}, "the_electron's_capture_is": {"inverted": "HSE06, DD-r²SCAN, HISS and r²SCAN"}, "the_hole's_capture_is": {"inverted": "HSE06, DD-r²SCAN, HISS and r²SCAN"}, "range_of_λ_among_the_hybrids_as_percent_of_its_mean": 14}, "atoms_in_HSE06": {"orbital_that_takes_the_carrier": "By Löwdin's projections at x = 0.5 and one k-point, which can make like atoms differ, it has 53% on Sn1 (mostly s), 13% on O7 (mostly p) and 12% on O1 (mostly p), and 1% on the half of the atoms that is furthest from the defect.", "bonds_and_near_distances_that_change_most_Å_from_0_to_-1": ["O1–Sn1 1.933 → 2.119", "O7–Sn1 1.913 → 2.063", "O6–Sn1 1.913 → 1.994", "O5–Sn1 1.907 → 1.985", "O1–C1 1.375 → 1.317", "O3–C1 1.384 → 1.418"], "columns": "atom | place at x = 0, in Å from the defect's middle | move to x = 1, in Å | moments at x = 0 and 1, in μB | Bader charges likewise", "nearest_atoms": ["C1 | -0.49 1.11 0.87 | -0.05 -0.04 0.19 | 0.00 0.01 | 2.30 2.29", "Sn1 | 0.49 -1.11 -0.87 | -0.07 0.26 -0.11 | 0.00 0.46 | 2.62 2.03", "O1 | -0.73 0.20 -0.13 | -0.19 -0.23 0.57 | 0.00 0.16 | -1.21 -1.24", "O2 | -1.20 0.74 2.00 | -0.01 0.39 0.28 | 0.00 0.02 | -1.42 -1.42", "O3 | -0.88 2.35 0.41 | 0.08 -0.10 -0.08 | 0.00 0.00 | -1.41 -1.43", "O4 | 0.86 1.15 1.20 | -0.02 -0.01 0.13 | 0.00 0.01 | -1.42 -1.43", "O5 | 1.68 -1.82 0.44 | -0.06 0.04 -0.13 | 0.00 0.02 | -1.48 -1.54", "O6 | -0.60 -2.46 -1.66 | 0.02 0.00 0.09 | 0.00 0.04 | -1.49 -1.53", "O7 | 1.62 -0.56 -2.31 | 0.24 -0.18 -0.14 | 0.00 0.17 | -1.48 -1.50"]}, "curves_in_HSE06": {"columns": "x | Q in u½Å | the cell's energy in eV above its own minimum, of C_Si–Sn_Si(0) | of C_Si–Sn_Si(-1). Brackets mark a point that the curve leaves out, as one charge's electrons are changing their state there or before it, and a dash one that wasn't obtained.", "points": ["-1.03 | -6.07 | 2.624 | 3.899", "-0.80 | -4.69 | 1.434 | 2.895", "-0.56 | -3.29 | 0.642 | 2.229", "-0.30 | -1.77 | 0.165 | 1.776", "0.00 | 0.00 | 0.000 | 1.386", "0.17 | 0.98 | 0.044 | 1.135", "0.33 | 1.95 | 0.170 | 0.841", "0.50 | 2.93 | 0.380 | 0.535", "0.67 | 3.91 | 0.680 | 0.262", "0.83 | 4.88 | 1.081 | 0.071", "1.00 | 5.86 | 1.597 | 0.000", "1.24 | 7.26 | 2.555 | 0.166", "1.45 | 8.49 | 3.630 | 0.614", "1.67 | 9.77 | 4.987 | 1.405", "1.90 | 11.12 | 6.666 | 2.597"]}, "host_crystal": {"primitive_cell_Å": ["4.9192 0.0000 0.0000", "-2.4596 4.2602 0.0000", "0.0000 0.0000 5.4160"], "supercell_matrix": [[-2, 1, 0], [-2, -3, 0], [2, 1, 2]], "nearest_image_Å": 13, "means_over_directions_in_r²SCAN": {"optical_permittivity": 2.4, "static_permittivity": 4.5, "mean_longitudinal_optical_phonon_meV": 124}, "masses_of_one_band_and_valley_in_HSE06": {"electron": {"density_of_states": 0.49, "harmonic_mean": 0.49}, "hole": {"density_of_states": 4.2, "harmonic_mean": 3.0}}}, "notes_on_the_results": {"notes_with_values_in_HSE06_unless_they_name_another_method": ["In HSE06, DD-r²SCAN, HISS and r²SCAN an atom moves by over 0.6 Å, so one straight vibration describes the change only roughly.", "In DD-r²SCAN the level stops moving along the line before it reaches the conduction band. An excited state, which an extended curve may follow, or other motions could still take it there, so this doesn't show that electrons are captured slowly.", "A level that involves a strongly relaxed state can depend on the cell. "]}, "run_times": ["HSE06 relaxation and search for lower electronic states in our DFT code, 3 runs (144 atoms): 17 to 19 s each on one H100.", "HSE06 in our DFT code: both charges' relaxations, the points of both curves, and the searches for lower electronic states (144 atoms): 199 s on one H100.", "HSE06 relaxation of the perfect supercell, and band edges in the primitive cell, in our DFT code (144 atoms): 15 s on one H200.", "HSE06 electron–phonon couplings with the band edges in our DFT code (144 atoms): 108 s on one H100.", "DD-r²SCAN in our DFT code: both charges' relaxations, the points of both curves, and the searches for lower electronic states (144 atoms): 191 s on one H100.", "DD-r²SCAN relaxation of the perfect supercell, and band edges in the primitive cell, in our DFT code (144 atoms): 14 s on one H200.", "HISS in our DFT code: both charges' relaxations, the points of both curves, and the searches for lower electronic states (144 atoms): 264 s on one H100.", "HISS relaxation of the perfect supercell, and band edges in the primitive cell, in our DFT code (144 atoms): 24 s on one H200.", "r²SCAN in our DFT code: both charges' relaxations, the points of both curves, and the searches for lower electronic states (144 atoms): 629 s on 32 vCPUs (AMD EPYC 9755).", "r²SCAN relaxation of the perfect supercell, and band edges in the primitive cell, in our DFT code (144 atoms): 10 s on 32 vCPUs (AMD EPYC)."]}